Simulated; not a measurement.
{"formula": "MnGaAl", "space_group": "Amm2", "property": "relaxed structure and formation energy", "method": {"name": "r²SCAN", "program": "dft", "known_error": "On magnetic metals in our tests, it missed measured formation enthalpies by 0.08 eV per atom and volumes by 2% on average. Its competing phases and elements may have used any of our builds. Put on one zero, their energies agreed within 0.13 meV per atom in nine of ten, but about one magnetic run in fifty ended in another state."}, "notes": ["A learned potential took the relaxation's first steps, and DFT finished it. No distortion of lower symmetry was looked for, except any that an order of spins or orbitals brings, so the crystal may be unstable against one.", "The hull is built from a list of measured and predicted phases of these elements, in the same method. Most of those were relaxed by a learned potential and then loosely by DFT, which in a few left the potential's cell as it was.", "In our tests the cohesive energies of 22 transition metals missed by 0.4 eV per atom on average, and a compound carries its elements' errors in proportion.", "The states at the Fermi level are averaged over about 0.1 eV.", "A label such as Ga1 counts that element's sites, in the structure's order.", "Our list of phases has no other structure of this formula, so none was compared.", "r²SCAN can give a metal moments that are too large, or that the real one lacks, and can choose the wrong order."], "caution": "Some of these results are doubtful; see the notes after them.", "structure": {"cell": {"a": 4.306, "b": 5.268, "c": 8.605}, "sites": [["Mn", "4d", 0, 0.2482, 0], ["Ga", "2a", 0, 0, 0.2515], ["Ga", "2b", 0.5, 0, 0.9934], ["Al", "2a", 0, 0, 0.7484], ["Al", "2b", 0.5, 0, 0.5031]], "relaxed_in": "r²SCAN", "before_relaxation": {"source": "a calculated one from the Alexandria database", "space_group": "Amm2", "cell": {"a": 4.264, "b": 5.287, "c": 8.522}, "sites": [["Mn", "4d", 0, 0.2487, 0], ["Ga", "2a", 0, 0, 0.2515], ["Ga", "2b", 0.5, 0, 0.993], ["Al", "2a", 0, 0, 0.7482], ["Al", "2b", 0.5, 0, 0.5045]]}}, "values": {"formation_energy_eV_per_atom": -0.174, "energy_above_hull_meV_per_atom": 59, "cohesive_energy_eV_per_atom": 3.39, "band_gap_eV": 0.0, "states_at_fermi_level_per_eV_per_atom": 0.43, "unenhanced_sommerfeld_coefficient_mJ_per_K2_per_mol_of_atoms": 1.01, "density_g_per_cm3": 5.16, "volume_Å3_per_atom": 16.27, "magnetic_order": "antiferromagnetic", "kind_of_order_is_decided_in_this_method": true, "net_moment_μB_per_formula_unit": 0.0, "dimensions_of_bonding": 3, "is_polar": true, "nearest_neighbours_Å": {"Mn–Al": 2.52, "Mn–Ga": 2.52}, "neighbours": {"Mn": "4 Al (1 at 2.52 and 3 at 2.53 Å), 4 Ga (3 at 2.52 and 1 at 2.53 Å) and 2 Mn at 2.62 and 2.65 Å", "Ga1": "4 Mn (2 at 2.52 and 2 at 2.53 Å), 4 Al (2 at 2.63 and 2 at 3.05 Å) and 2 Ga at 3.09 Å", "Ga2": "4 Mn at 2.52 Å, 4 Al (2 at 2.64 and 2 at 3.01 Å) and 2 Ga at 3.09 Å", "Al1": "4 Mn (2 at 2.52 and 2 at 2.53 Å), 4 Ga (2 at 2.63 and 2 at 3.01 Å) and 2 Al at 3.02 Å", "Al2": "4 Mn at 2.53 Å, 4 Ga (2 at 2.64 and 2 at 3.05 Å) and 2 Al at 3.02 Å"}, "lowest_mixture_of_other_formulas": [{"formula": "MnGa4", "space_group": "Im-3m", "share_of_atoms": 0.417, "formation_energy_eV_per_atom": -0.14, "structure_is_from": "the Materials Project"}, {"formula": "Mn3Al5", "space_group": "I4/mmm", "share_of_atoms": 0.333, "formation_energy_eV_per_atom": -0.283, "structure_is_from": "Alexandria"}, {"formula": "MnAl", "space_group": "P4/mmm", "share_of_atoms": 0.25, "formation_energy_eV_per_atom": -0.324, "structure_is_from": "the Materials Project"}], "energy_above_that_mixture_meV_per_atom": 59}, "notes_on_the_results": {"notes": ["The formation energy is relative to antiferromagnetic δ-Mn (lower in r²SCAN than its usual form), α-Ga and fcc Al.", "In its magnetic order, a distortion shifts atoms by up to 0.01 Å, which is averaged out in the structure that is given."]}, "run_times": {"relaxation_and_ground_state": ["The learned potential PET-OMat, first guess at the structure, which DFT may not use (6 atoms): 8 s on 4 vCPUs (Intel Xeon).", "r²SCAN single point, 2 runs (6 atoms, spin-polarised): 7 s (90 k-points) and 20 s (864 k-points) on 4 vCPUs (AMD EPYC 9R45).", "r²SCAN relaxation, 2 runs (6 atoms, spin-polarised): 54 s (864 k-points, 4 steps) and 68 s (360 k-points, 6 steps) on 4 vCPUs (Intel Xeon).", "r²SCAN relaxation (24 atoms, 300 k-points, spin-polarised, 5 steps): 1.9 min on 16 vCPUs (AMD EPYC).", "r²SCAN single point, 25 runs: from 9 s (6 atoms, 336 k-points, spin-polarised, light settings) to 86 s (24 atoms, 300 k-points, spin-polarised) on 4 vCPUs, summing to 10 min.", "r²SCAN single point, 2 runs (spin-polarised, light settings): 8 s (12 atoms, 150 k-points) and 9 s (24 atoms, 96 k-points) on 16 vCPUs (AMD EPYC).", "r²SCAN relaxation, 2 runs (12 atoms, 180 k-points, spin-polarised): 46 s (5 steps) and 56 s (7 steps) on 4 vCPUs (Intel Xeon 6975P-C).", "r²SCAN single point with band energies (24 atoms, 300 k-points, bands at 116 k-points, spin-polarised): 2.7 min on 16 vCPUs (AMD EPYC).", "Together these used 2.3 vCPU-hours."]}}